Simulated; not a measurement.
{"formula": "Ti5MnFe4", "space_group": "P4/mmm", "property": "phonon-limited electrical resistivity", "method": {"name": "An attempt at harmonic phonons and their coupling to the electrons by linear response in r²SCAN, without spin–orbit coupling, and then at the Boltzmann equation, whose result our own script scales to the converged plasma energy", "program": "dft", "known_error": "In our tests it gave 0.35 to 1.6 times the measured resistivities of 37 compounds, and typically 0.85 times."}, "notes": ["Its metals are perfectly ordered here, and a real alloy of them may not be. The resistivity is the ordered model's. Scattering by disorder is left out, and can far outweigh the phonons', so the disordered alloy's may be many times higher.", "The remaining notes are on the crystal's structure and ground state.", "r²SCAN puts the magnetic metals Cr, Fe and Co too low in energy beside many of their compounds, so one that has been made can seem unstable, most of all where that element is among its competing phases.", "r²SCAN can give a metal moments that are too large, or that the real one lacks, and can choose the wrong order."], "caution": "Some of these results are doubtful; see the notes after them.", "values": {"resistivity_300K_microohm_cm": null}, "structure": {"cell": {"a": 2.942, "c": 14.763}, "sites": [["Ti", "1a", 0, 0, 0], ["Ti", "2g", 0, 0, 0.1996], ["Ti", "2g", 0, 0, 0.3992], ["Mn", "1d", 0.5, 0.5, 0.5], ["Fe", "2h", 0.5, 0.5, 0.099], ["Fe", "2h", 0.5, 0.5, 0.297]], "relaxed_in": "r²SCAN", "starting_structure": "a calculated one from the Open Quantum Materials Database"}, "ground_state": {"method": "r²SCAN", "program": "dft", "energy_above_hull_meV_per_atom": 7, "magnetic_order": "ferromagnetic", "kind_of_order_is_decided_in_this_method": false}, "notes_on_the_results": {"notes": ["No value is given. The ground state has moments, which a run in PBEsol didn't keep, and this calculation is of the crystal without them.", "The run's numbers follow all the same. They may be far off.", "The DFT code relaxed the crystal again in r²SCAN, where its volume is 0.4% smaller. Linear response gave its harmonic phonons and their coupling to the electrons, on a mesh that stands for a supercell 12 Å wide. The electrons' smearing of 0.4 eV, with which the phonons were calculated, can hide a weak charge-density wave. For the sums over the Fermi surface, the phonons and their coupling were interpolated onto a much denser mesh.", "By the Boltzmann equation, phonons give a perfect crystal 7.38 μΩ cm at 300 K, as the inverse of its mean conductivity. It is 6.49 in the plane of a and b, and 10.2 along c.", "Carriers, in r²SCAN: a plasma energy of 4.09 eV, 0.27 states per eV per atom at the Fermi level, and a root mean square speed of 0.55 × 10⁶ m/s. The plasma energy is a root mean square over directions. It is 4.37 in the plane of a and b, and 3.45 along c. The density of states is averaged over much less than 0.1 eV, and a mean over that range differs from it.", "Scattering: λ = 0.15, and λ_tr = 0.12 with each collision counted by how much it turns the current. Half of λ_tr comes from phonons under 27.8 meV. The lifetime, by Drude's formula, is 39.7 fs.", "In μΩ cm, the resistivity is 1207 λ_tr over the square of the plasma energy in eV, times 0.91 for how fully 300 K excites the phonons, and times 0.93 for the rest: the current favours the states that scatter least, and the bands change within kT of the Fermi level. With only the temperature and the phonons' excitation changed, as in Ziman's formula, it rises by 0.395% per K at 300 K, and falls to 0.73 μΩ cm at 77 K, where that formula errs high. Half of the resistivity at 77 K comes from phonons under 20.4 meV.", "The mean free path, weighted by the current, is 27.4 nm. A square wire 8 nm wide along a, the best of three directions at right angles, would have 24.0 μΩ cm, if its walls scatter every electron diffusely. Wires in other directions may differ: in our two tests on cubic metals, they gave up to 7% more in NiAl, and about twice as much in ReO₃.", "By Drude's formula, the resistivity is scaled from the plasma energy on the Fermi surface's mesh to the converged one. The mean free path isn't scaled, and its change with the mesh isn't given. With an eighth of the points on the mesh for the Fermi surface, the resistivity comes out within 1%, and the wire's differs by under 1%. The full mesh's density of states is within 3% of the converged one. The phonons' own mesh wasn't refined. At q = (0, 0, 0.5), q = (0.5, 0, 0.5) and q = (0.5, 0.5, 0.5) in the reciprocal axes of the cell that is given, where a distortion would double the primitive cell, the phonons are merely interpolated, so an instability there could be missed.", "The remaining notes are on the crystal's structure and ground state.", "The magnetic order is undecided, since the lowest states are too close to rank with confidence."]}, "run_times": {"this_property": ["r²SCAN single point, 2 runs (10 atoms): 6 s (64 k-points) and 17 s (676 k-points) on 4 vCPUs (Intel Xeon).", "r²SCAN relaxation (10 atoms, 324 k-points, 5 steps): 19 s on 4 vCPUs (Intel Xeon).", "r²SCAN DFPT electron–phonon coupling with its ground state, Boltzmann resistivity and Eliashberg equations (10 atoms, 432 k-points, 16-point q-mesh, 8,192-point fine k- and q-mesh): 25 min on 60 vCPUs (Intel Xeon).", "Together these used 25 vCPU-hours."]}}